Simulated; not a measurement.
{"formula": "PbTh(AsO4)2", "space_group": "C2/m", "property": "refractive index and optical absorption", "method": {"name": "r²SCAN with spin–orbit coupling, by independent particles, with the shift that would give HSE06's gap without the coupling, and without excitons, local fields or phonons", "program": "dft", "known_error": "In our tests it missed 15 measured gaps of compounds of Tl, Pb or Bi by 0.4 eV on average, mostly too low, and eight refractive indices were 4% too high."}, "notes": ["Each transition is smeared by 0.1 eV, which limits how well an onset is placed.", "The remaining notes are on the crystal's structure and ground state.", "The gap in r²SCAN is typically 20 to 30% too narrow, by our tests.", "With spin–orbit coupling a gap in r²SCAN is usually too narrow, so it needn't be nearer the real one than the gap without."], "values": {"refractive_index_at_long_wavelengths": 1.85, "electronic_permittivity": 3.42, "refractive_index_at_589_nm": 1.89, "refractive_index_at_589_nm_by_polarisation": {"along b": 1.85, "at 14° from a": 1.87, "at 13° from c": 1.94}, "birefringence_at_long_wavelengths": 0.086, "birefringence_at_589_nm": 0.092, "abbe_number": 34, "onset_of_direct_absorption_at_1_per_μm_eV": 5.16, "onset_above_band_gap_eV": 0.01, "onset_of_direct_absorption_at_10_per_μm_eV": 5.25, "direct_absorption_at_589_nm_per_μm": 0, "efficiency_of_an_ideal_solar_cell_0.5_μm_thick_by_direct_absorption_percent": 0.0}, "structure": {"cell": {"a": 8.473, "b": 5.764, "c": 8.072, "beta": 89.03}, "sites": [["Pb", "2a", 0, 0, 0], ["Th", "2c", 0, 0, 0.5], ["As", "4i", 0.3749, 0, 0.2531], ["O", "4i", 0.2602, 0, 0.4279], ["O", "4i", 0.2888, 0, 0.0712], ["O", "8j", 0.0134, 0.2556, 0.7263]], "relaxed_in": "r²SCAN", "starting_structure": "a calculated one from the Alexandria database"}, "ground_state": {"method": "r²SCAN", "program": "dft", "energy_above_hull_meV_per_atom": 35, "magnetic_order": "none"}, "notes_on_the_results": {"notes": ["Every transition is moved up by 0.89 eV, which without the coupling would make the least direct gap 5.61 eV, as in HSE06. The coupling narrows r²SCAN's least direct gap by 0.45 eV, to 4.28 eV, which the shift makes 5.16 eV. It narrows r²SCAN's band gap by 0.37 eV, and the same change turns the 5.52 eV in HSE06 into 5.15 eV.", "Up to 12 eV, the mean ε₂, smoothed by 0.1 eV, has peaks of 2.7 at 5.5 eV and 4.0 at 9.0 eV.", "Without the coupling, by the same functional and shift, absorption would reach 1 per μm at 5.61 eV, which is 0.09 eV above its band gap of 5.52 eV; the index at 589 nm would be 1.87; the Abbe number would be 37.3; a film's efficiency would be 0.0%."]}, "run_times": {"this_property": ["r²SCAN single point (12 atoms, 48 k-points): 9 s on 4 vCPUs (Intel Xeon).", "HSE06 single point with band energies (12 atoms, 30 k-points, bands at 7 k-points): 34 s on 16 vCPUs (Intel Xeon).", "r²SCAN+SOC single point with band energies (12 atoms, 48 k-points, with a search for the band edges over many further k-points): 16 s on 16 vCPUs (Intel Xeon).", "r²SCAN+SOC single point with independent-particle optics (12 atoms, 108 k-points, 2,916-point k-mesh for the optics, 210 bands): 24 min on 16 vCPUs (Intel Xeon).", "r²SCAN single point with independent-particle optics (12 atoms, 108 k-points, 2,916-point k-mesh for the optics, 105 bands): 1.8 min on 16 vCPUs (Intel Xeon).", "r²SCAN single point with independent-particle optics (12 atoms, 96 k-points, 48-point k-mesh for the optics, 105 bands, k·p interpolation between the k-points): 65 s on 4 vCPUs (Intel Xeon).", "Together these used 7.1 vCPU-hours."]}}